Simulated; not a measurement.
{"formula": "C16H10CoN12", "space_group": "C2/m", "property": "electric field gradients and quadrupole couplings", "method": {"name": "r²SCAN+rVV10", "program": "dft", "known_error": "In our tests on 74 crystals, none a known magnet or with a U, 83 quadrupole couplings lay typically 10% from the measured ones, but small ones can be far off, and in four salts with nearly degenerate d orbitals Fe's Mössbauer splittings were mostly 1.6 to 3 times too large."}, "notes": ["The gradients are for atoms at rest. Vzz is the tensor's principal value of largest size. A coupling is the size of eQVzz/h, for the isotope's tabulated quadrupole moment Q (Stone, IAEA, INDC(NDS)-0833, 2021). A site's number counts its element's sites in the structure's order.", "The gradients are those of the magnetic state, whose order, uneven filling of the orbitals or slight distortion can give a site a gradient or an asymmetry that the structure's symmetry forbids. Where it makes a site's atoms differ, the largest is given. An NQR line leaves out the hyperfine field of that order, which would split it.", "Our tests had no ²H, and no ¹⁴N in a molecule. Where water or a CH₃, NH₃ or NH₄ group turns, a measured coupling is an average, and can be far smaller.", "The remaining notes are on the crystal's structure and ground state.", "Without a U, the gap in r²SCAN+rVV10 of a compound with moments on an open d shell can be several times too narrow.", "r²SCAN+rVV10 can choose the wrong magnetic order, or give one to a crystal that really has none."], "caution": "Some of these results are doubtful; see the notes after them.", "values": {"sites": {"Co": {"Vzz_1e21_V_per_m2": -12.1, "asymmetry": 0.25, "Vzz_axis": "at 45° to its shortest bond (to N)", "isotope": "59Co", "quadrupole_coupling_size_MHz": 123, "highest_NQR_line_MHz": 26.2}, "C1": {"Vzz_1e21_V_per_m2": 2.78, "asymmetry": 0.37}, "C2": {"Vzz_1e21_V_per_m2": -2.18, "asymmetry": 0.34}, "C3": {"Vzz_1e21_V_per_m2": 3.19, "asymmetry": 0.23}, "C4": {"Vzz_1e21_V_per_m2": -2.65, "asymmetry": 0.07}, "C5": {"Vzz_1e21_V_per_m2": 3.04, "asymmetry": 0.02}, "C6": {"Vzz_1e21_V_per_m2": 2.14, "asymmetry": 0.5}, "C7": {"Vzz_1e21_V_per_m2": -2.49, "asymmetry": 0.09}, "N1": {"Vzz_1e21_V_per_m2": -6.67, "asymmetry": 0.71, "isotope": "14N", "quadrupole_coupling_size_MHz": 3.3, "highest_NQR_line_MHz": 3.06}, "N2": {"Vzz_1e21_V_per_m2": -9.52, "asymmetry": 0.5, "isotope": "14N", "quadrupole_coupling_size_MHz": 4.71, "highest_NQR_line_MHz": 4.12}, "N3": {"Vzz_1e21_V_per_m2": -5.52, "asymmetry": 0.89, "isotope": "14N", "quadrupole_coupling_size_MHz": 2.73, "highest_NQR_line_MHz": 2.65}, "N4": {"Vzz_1e21_V_per_m2": 8.05, "asymmetry": 0.51, "isotope": "14N", "quadrupole_coupling_size_MHz": 3.98, "highest_NQR_line_MHz": 3.49}, "N5": {"Vzz_1e21_V_per_m2": -3.07, "asymmetry": 0.95, "isotope": "14N", "quadrupole_coupling_size_MHz": 1.52, "highest_NQR_line_MHz": 1.5}, "H1": {"Vzz_1e21_V_per_m2": 2.94, "asymmetry": 0.05, "isotope": "2H", "quadrupole_coupling_size_MHz": 0.203, "highest_NQR_line_MHz": 0.155}, "H2": {"Vzz_1e21_V_per_m2": 2.8, "asymmetry": 0.05, "isotope": "2H", "quadrupole_coupling_size_MHz": 0.194, "highest_NQR_line_MHz": 0.148}, "H3": {"Vzz_1e21_V_per_m2": 2.92, "asymmetry": 0.06, "isotope": "2H", "quadrupole_coupling_size_MHz": 0.202, "highest_NQR_line_MHz": 0.155}, "H4": {"Vzz_1e21_V_per_m2": 2.86, "asymmetry": 0.17, "isotope": "2H", "quadrupole_coupling_size_MHz": 0.198, "highest_NQR_line_MHz": 0.157}, "H5": {"Vzz_1e21_V_per_m2": 2.95, "asymmetry": 0.08, "isotope": "2H", "quadrupole_coupling_size_MHz": 0.204, "highest_NQR_line_MHz": 0.157}}}, "structure": {"cell": {"a": 16.987, "b": 7.157, "c": 7.893, "beta": 114.91}, "sites": [["Co", "2a", 0, 0, 0], ["C", "4i", 0.1243, 0, 0.5132], ["C", "4i", 0.1651, 0, 0.3919], ["C", "4i", 0.1774, 0, 0.7021], ["C", "4i", 0.256, 0, 0.4617], ["C", "4i", 0.2687, 0, 0.7702], ["C", "4i", 0.3102, 0, 0.6527], ["C", "8j", 0.0458, 0.345, 0.8012], ["N", "4i", 0.1326, 0, 0.2006], ["N", "4i", 0.1968, 0, 0.1513], ["N", "4i", 0.2708, 0, 0.3054], ["N", "4i", 0.4315, 0, 0.2531], ["N", "8j", 0.0274, 0.2027, 0.8461], ["H", "4i", 0.0543, 0, 0.4592], ["H", "4i", 0.1494, 0, 0.8025], ["H", "4i", 0.3068, 0, 0.92], ["H", "4i", 0.3285, 0, 0.2929], ["H", "4i", 0.3802, 0, 0.7055]], "relaxed_in": "r²SCAN+rVV10", "starting_structure": "a measured one from the Crystallography Open Database"}, "ground_state": {"method": "r²SCAN+rVV10", "program": "dft", "energy_above_hull_meV_per_atom": 283, "magnetic_order": "antiferromagnetic"}, "notes_on_the_results": {"notes": ["By Löwdin's projections, Co's d orbitals hold 7.22 electrons, and dxy + dx²−y² − (dxz + dyz)/2 − dz² is −0.46, with z along the axis of Vzz. These counts move charge from anions to cations, so they compare only between sites with like neighbours, and to about 0.03 electron. A positive imbalance makes Vzz more positive, but uneven p orbitals, which aren't counted, often outweigh it.", "Where the asymmetry is near 1, Vzz's sign and axis say little.", "The remaining notes are on the crystal's structure and ground state.", "Its volume ends 5% smaller than in the measured structure from which it began. The calculation leaves out thermal and zero-point expansion.", "The spins lie 7.2 Å or more apart and hardly couple, so they would be paramagnetic at all but the lowest temperatures."]}, "run_times": {"this_property": ["r²SCAN+rVV10 single point with electric field gradients (78 atoms, 64 k-points, spin-polarised): 1.8 min on 16 vCPUs (AMD EPYC).", "r²SCAN+rVV10 single point (78 atoms, 64 k-points, spin-polarised): 4.5 min on 16 vCPUs (Intel Xeon).", "Together these used 1.7 vCPU-hours."]}}